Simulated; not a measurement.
{"formula": "CaAu2Ge2", "space_group": "I4/mmm", "property": "surface energy and work function", "of": {"face": "(1 0 1)", "termination": "half a plane of Ca, with Au at 1.02 Å beneath it as cut"}, "method": {"name": "r²SCAN on a slab", "program": "dft", "known_error": "In our r²SCAN tests, work functions were 0.2 eV too low on average and up to 0.7 (37 faces of 16 crystals), and five elements' mean surface energies within 21% of measurement; compounds' are untested."}, "notes": ["The surface stress is rough: in our test on one face of a metal, it went from 0.8 to 1.9 N/m with the mesh and the thickness.", "The cut leaves half of one plane on each side, and a face that ends in a whole plane can have very different values.", "The cut breaks 16.0 Ca–Au (3.40 Å), 16.0 Ca–Ge (3.38 Å), 8.0 Au–Au (3.15 Å) and 8.0 Au–Ge (2.61 Å) bonds per nm², for the two new faces together.", "The slab is bare and stoichiometric. A learned potential (PET-OMat) chose its cut and starting positions, from which r²SCAN relaxed it, with its middle held. A reconstruction may have been missed, and no other thickness was tried.", "The values leave out spin–orbit coupling."], "values": {"surface_energy_J_per_m2": 0.72, "work_function_eV": 3.53, "tensile_surface_stress_averaged_over_directions_N_per_m": 1.3, "outer_atoms_move_out_from_slab_middle_A": {"Ca": -0.41}}, "structure": {"cell": {"a": 4.456, "c": 10.295}, "sites": [["Ca", "2a", 0, 0, 0], ["Au", "4d", 0, 0.5, 0.25], ["Ge", "4e", 0, 0, 0.3818]], "relaxed_in": "r²SCAN", "starting_structure": "a measured one from the Crystallography Open Database", "slab": {"atoms": 40, "thickness_A": 16.4, "surface_cell": {"a": 4.46, "b": 11.22, "gamma": 90.0}}}, "ground_state": {"method": "r²SCAN", "program": "dft", "energy_above_hull_meV_per_atom": 40, "magnetic_order": "none"}, "notes_on_the_results": {"notes": ["Another cut of this face gives 0.77 J/m², as the mean of its two sides."]}, "run_times": {"this_property": ["The learned potential PET-OMat, first guess at the structure, which DFT may not use (5 atoms): 8 s on 4 vCPUs (AMD EPYC).", "The learned potential PET-OMat, screening and relaxations of candidate slabs, 3 runs (at most 112 atoms): from 58 s (1 face) to 5.4 min (12 faces) on 16 vCPUs (AMD EPYC), summing to 7.8 min.", "r²SCAN relaxation in a fixed cell, 4 runs (cell with vacuum): from 50 s (30 atoms, 36 k-points, 5 steps) to 2.0 min (30 atoms, 45 k-points, 8 steps) on 16 vCPUs (AMD EPYC), summing to 4.9 min.", "r²SCAN single point, 6 runs: from 26 s (10 atoms, 1,040 k-points) to 78 s (30 atoms, 91 k-points, cell with vacuum) on 16 vCPUs (AMD EPYC), summing to 4.9 min.", "r²SCAN single point, 2 runs (5 atoms): 47 s (2,704 k-points) and 66 s (2,184 k-points) on 4 vCPUs (AMD EPYC).", "Together these used 4.8 vCPU-hours.", "These runs were for 4 cuts of its faces together."]}}